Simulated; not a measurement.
{"material": "amorphous SiO₂/largely crystalline HfO₂ with an oxide layer of Sn, at 10.9×10¹⁴ cations/cm²", "family": "thinner and thicker dipole layers between amorphous silica and largely crystalline hafnia", "design": {"dopant": "Sn", "codopant": null, "share": 50, "cations": 12}, "added_cations_1e14_per_cm2": {"Sn": 10.88}, "method": "Learned potentials made this structure. NEP89 quenched the two films, and PET-MAD relaxed them, and then, with every mass set to 25 u, melted the middle of the stack at 5000 K, held it at 3200 K for 4.5 ps, cooled it to 1400 K in 9 ps and then to 100 K, and relaxed it. r²SCAN at 500 eV (PAW, Γ point, dipole correction) then relaxed it for up to 12 steps, towards 0.12 eV/Å. Atoms tagged 0 stayed where the potentials put them, and those tagged 2 moved as one body. The undoped stacks' and crystalline oxides' values were calculated beforehand in the DFT code, with the same PAW files. A threshold shift is the vacuum step of a blank, which is the same stack with a layer of HfO₂, less this stack's. The blank's layer has as many cations as this one. What HSE06 adds to the blank is taken from a blank with eight. No cell was tested for whether bonds still join the silica to the hafnia.", "check_against_measurements": "At this dose the method failed its check. With La, Al and Y, mean shifts from the blank were 0.37 V off, where predicting no shift gives 0.29, though the three came out in the measured order. From the stack with no layer, which wasn't the check's zero, they were 0.20 V off. The measured values were interpolated or scaled from other doses, and the other elements and quantities are unchecked at this one. No measured shift was compared for Sn.", "limits": "There is no silicon channel, gate metal or fixed charge, and the layer was put at the interface by hand. The potentials have no explicit long-range electrostatics. PET-MAD's energies favour large dipoles more than r²SCAN's do, so it probably exaggerates differences between layers. The slab's free faces can set its gap. The melt's height is fixed by an assumed volume for each oxide, which the added thickness mostly repeats.", "note": "This is one small glass. Its step scatters from glass to glass by 0.6 to 1.2 V, depending on the layer, so only the mean of many is a prediction. A state's shares are as the DFT code divides it among the atoms, and another division would give other shares.", "zero_of_the_shifts": "The blank only adds HfO₂ to HfO₂, which should shift nothing, yet its vacuum step lies 0.41 ± 0.05 V from that of the stack with no layer, for an unknown cause. So the zero of these shifts is unsure by about that much, and those from the blank were mostly more negative than the measured ones.", "threshold_shift_of_all_cells_V": {"mean": 0.073, "standard_error": 0.07, "cells": 122, "mean_from_the_stack_with_no_layer": 0.473}, "left_out_of_the_mean_because": "the gap was under 0.2 eV", "r2SCAN": {"vacuum_step_hafnia_less_silica_eV": -3.132, "slab_gap_eV": 0.036, "highest_filled_state_shares": {"O": 0.91, "Si": 0.03, "Hf": 0.01, "Sn": 0.05}, "lowest_empty_state_shares": {"O": 0.63, "Si": 0.02, "Hf": 0.04, "Sn": 0.3}, "threshold_shift_V": 1.262, "largest_force_left_eV_per_angstrom": 0.116, "dopants": {"Sn": {"effective_coordination_number": 5.27, "oxygen_bond_angstrom": 2.069, "share_of_its_oxygens_on_Si": 0.24, "share_of_its_oxygens_on_Hf": 0.73}}, "Si_O_Si_bridges": 41, "oxygens_on_one_Si": 14, "O_O_bonds": 0}, "structure_from_the_learned_potentials": {"cell_angstrom": [10.5, 10.5, 31.0], "elements": "O Si Si O Si Si O O O O O O O O Si Si O Si O O Si O Si O O O O O O O O O Si Si Si Si O Si O O O O O O O O O Si Si Si O O Si O Si Si Si O O Si O Si O O O O O O O O Si O O O O Hf O Hf Hf O O Hf O O Hf O O O O O O O O O Hf O O O O Hf Hf O Hf Hf Hf O O Hf O Hf O O Hf Hf Hf O Hf O Hf Hf O Hf O O O O O O O O O O O O Hf O O Hf O O Hf Hf O O Sn O O O Sn Sn O Sn Sn O O O O Sn O Sn O Sn O O O Sn O O O O O O O Sn Sn O O Sn O O", "tags": "001111010100100111101010100001111000001110011111100001000101111000001001212112212111211222221112121212211222212222211212111111122121111222211212111111111111111111111111111111111111", "positions_angstrom": [[3.792, 8.636, 7.836], [7.759, 6.128, 6.103], [8.493, 1.153, 8.812], [3.752, 8.889, 12.379], [10.216, 8.915, 8.962], [1.018, 0.018, 11.233], [2.529, 9.743, 5.907], [4.159, 5.175, 10.011], [0.84, 8.974, 7.71], [9.616, 7.4, 9.129], [9.82, 1.981, 8.239], [0.315, 0.647, 6.219], [0.497, 9.264, 10.346], [5.934, 2.507, 5.813], [5.158, 8.145, 8.577], [4.595, 1.894, 13.821], [0.176, 1.918, 13.79], [3.219, 1.286, 9.303], [2.77, 6.106, 16.804], [5.305, 6.587, 8.195], [8.241, 2.962, 16.779], [7.894, 6.068, 7.714], [3.967, 5.767, 11.506], [7.062, 10.428, 5.767], [6.385, 3.756, 10.812], [6.581, 5.103, 5.655], [7.075, 1.338, 7.965], [5.059, 8.904, 5.53], [7.426, 7.683, 5.694], [5.18, 8.574, 10.13], [2.53, 6.445, 11.569], [5.286, 2.06, 12.379], [8.002, 3.53, 10.684], [0.003, 4.905, 6.242], [1.467, 10.311, 6.992], [2.9, 5.617, 6.036], [6.392, 8.9, 7.835], [5.436, 4.038, 6.12], [0.667, 7.26, 18.417], [6.458, 9.016, 12.492], [8.134, 1.991, 10.143], [0.161, 3.307, 6.089], [8.515, 2.015, 5.916], [2.97, 1.764, 13.544], [1.178, 9.884, 12.759], [1.816, 3.889, 14.726], [3.754, 2.622, 10.263], [9.452, 1.857, 12.565], [4.9, 3.2, 11.281], [7.073, 1.446, 6.346], [10.377, 5.223, 7.841], [4.625, 1.343, 8.544], [3.629, 8.592, 6.2], [8.681, 4.797, 9.872], [6.535, 8.962, 6.196], [9.963, 1.967, 6.618], [4.356, 5.309, 8.46], [8.88, 3.312, 12.093], [9.2, 5.596, 5.521], [1.706, 2.329, 14.397], [2.382, 0.575, 10.564], [5.143, 8.372, 11.758], [9.026, 10.084, 8.859], [1.372, 5.433, 5.568], [4.016, 4.548, 5.449], [2.956, 5.472, 7.661], [5.168, 4.098, 7.735], [2.117, 0.875, 8.065], [9.21, 4.219, 16.598], [3.246, 7.139, 5.628], [9.157, 5.873, 8.694], [5.409, 0.671, 14.509], [4.261, 7.474, 25.551], [4.184, 4.34, 12.287], [0.764, 10.288, 25.506], [4.266, 2.59, 20.361], [5.651, 9.636, 19.725], [0.763, 3.669, 24.016], [4.264, 8.92, 24.029], [4.611, 3.19, 14.891], [6.015, 5.084, 23.535], [2.437, 5.036, 21.487], [8.076, 6.755, 17.944], [7.745, 9.26, 21.589], [4.262, 3.668, 24.018], [9.436, 4.099, 19.768], [0.879, 1.23, 21.165], [6.015, 10.333, 23.545], [0.762, 5.034, 25.491], [7.76, 10.288, 25.506], [7.765, 5.035, 25.491], [2.513, 5.082, 23.535], [7.886, 4.091, 21.792], [1.644, 8.632, 14.884], [2.596, 10.439, 21.331], [7.76, 2.23, 25.547], [6.436, 8.986, 15.767], [7.76, 7.475, 25.55], [5.287, 5.269, 16.311], [6.012, 6.33, 25.121], [1.745, 8.012, 16.763], [4.261, 2.228, 25.549], [0.763, 8.922, 24.031], [9.592, 0.151, 17.995], [5.435, 3.18, 16.935], [2.513, 2.554, 23.734], [9.513, 7.807, 23.74], [7.763, 8.921, 24.03], [9.511, 10.334, 23.55], [7.66, 8.131, 19.742], [6.012, 7.807, 23.738], [2.512, 10.335, 23.547], [9.512, 6.329, 25.121], [9.511, 1.087, 25.13], [2.512, 6.33, 25.121], [0.719, 9.288, 21.928], [9.556, 5.257, 21.487], [0.763, 2.23, 25.546], [9.576, 0.188, 21.445], [6.012, 1.083, 25.128], [0.918, 6.427, 21.532], [0.647, 7.97, 20.301], [3.188, 3.064, 17.104], [4.225, 8.927, 21.849], [0.675, 3.931, 21.817], [2.414, 3.565, 19.999], [8.97, 1.519, 16.744], [9.512, 2.555, 23.736], [4.267, 10.286, 25.503], [5.433, 7.856, 17.956], [4.264, 5.034, 25.492], [4.281, 1.068, 21.806], [6.188, 7.081, 20.483], [6.095, 1.824, 20.103], [4.467, 7.906, 20.101], [9.513, 5.082, 23.534], [6.011, 2.555, 23.735], [7.761, 3.669, 24.017], [2.513, 7.808, 23.739], [2.453, 8.867, 20.0], [2.147, 7.798, 12.975], [2.512, 1.085, 25.129], [7.732, 9.696, 18.201], [0.763, 7.474, 25.55], [0.402, 10.208, 14.69], [9.272, 1.504, 19.675], [3.295, 6.645, 14.182], [3.018, 9.528, 17.283], [5.787, 9.843, 17.551], [2.738, 1.02, 17.509], [9.751, 9.435, 19.775], [6.561, 6.903, 16.486], [3.498, 4.966, 15.069], [4.114, 3.913, 21.876], [5.2, 6.738, 11.91], [10.348, 1.149, 11.396], [7.312, 3.144, 18.172], [7.797, 2.828, 20.213], [9.158, 6.954, 20.472], [9.897, 5.731, 17.651], [7.889, 1.322, 21.784], [2.925, 4.776, 18.301], [4.916, 1.121, 17.318], [7.017, 2.913, 15.752], [3.246, 6.158, 19.921], [9.418, 7.225, 14.445], [0.195, 9.576, 16.743], [3.172, 1.047, 19.561], [8.292, 0.972, 13.248], [4.784, 3.945, 18.839], [0.896, 4.519, 18.345], [7.648, 6.53, 14.87], [9.048, 9.272, 14.478], [0.555, 2.746, 19.704], [7.04, 10.094, 14.013], [0.026, 6.767, 16.037], [0.174, 7.11, 13.025], [6.14, 0.202, 21.494], [0.87, 1.354, 18.258], [1.623, 1.168, 15.612]]}, "structure_after_r2SCAN": {"cell_angstrom": [10.5, 10.5, 31.0], "elements": "O Si Si O Si Si O O O O O O O O Si Si O Si O O Si O Si O O O O O O O O O Si Si Si Si O Si O O O O O O O O O Si Si Si O O Si O Si Si Si O O Si O Si O O O O O O O O Si O O O O Hf O Hf Hf O O Hf O O Hf O O O O O O O O O Hf O O O O Hf Hf O Hf Hf Hf O O Hf O Hf O O Hf Hf Hf O Hf O Hf Hf O Hf O O O O O O O O O O O O Hf O O Hf O O Hf Hf O O Sn O O O Sn Sn O Sn Sn O O O O Sn O Sn O Sn O O O Sn O O O O O O O Sn Sn O O Sn O O", "tags": "001111010100100111101010100001111000001110011111100001000101111000001001212112212111211222221112121212211222212222211212111111122121111222211212111111111111111111111111111111111111", "positions_angstrom": [[3.792, 8.636, 7.836], [7.759, 6.128, 6.103], [8.491, 1.149, 8.798], [3.791, 8.872, 12.364], [10.21, 8.908, 8.938], [1.042, 0.029, 11.143], [2.529, 9.743, 5.907], [4.254, 5.093, 10.029], [0.84, 8.974, 7.71], [9.611, 7.397, 9.133], [9.82, 1.981, 8.239], [0.315, 0.647, 6.219], [0.509, 9.244, 10.317], [5.934, 2.507, 5.813], [5.158, 8.145, 8.577], [4.554, 1.705, 13.615], [0.154, 1.852, 13.703], [3.224, 1.301, 9.273], [2.814, 5.913, 16.581], [5.305, 6.587, 8.195], [8.218, 2.728, 16.49], [7.894, 6.068, 7.714], [3.984, 5.773, 11.463], [7.062, 10.428, 5.767], [6.363, 3.762, 10.803], [6.581, 5.103, 5.655], [7.075, 1.338, 7.965], [5.059, 8.904, 5.53], [7.426, 7.683, 5.694], [5.165, 8.535, 10.125], [2.563, 6.464, 11.407], [5.238, 2.006, 12.207], [7.978, 3.523, 10.666], [0.003, 4.905, 6.242], [1.467, 10.311, 6.992], [2.9, 5.617, 6.036], [6.392, 8.9, 7.835], [5.436, 4.038, 6.12], [0.659, 7.034, 18.104], [6.543, 8.924, 12.371], [8.127, 1.981, 10.14], [0.161, 3.307, 6.089], [8.515, 2.015, 5.916], [2.931, 1.605, 13.353], [1.158, 9.88, 12.666], [1.867, 3.766, 14.542], [3.609, 2.681, 10.25], [9.458, 1.822, 12.454], [4.843, 3.207, 11.172], [7.073, 1.446, 6.346], [10.377, 5.223, 7.841], [4.625, 1.343, 8.544], [3.629, 8.592, 6.2], [8.665, 4.798, 9.873], [6.535, 8.962, 6.196], [9.963, 1.967, 6.618], [4.356, 5.309, 8.46], [8.856, 3.292, 12.078], [9.2, 5.596, 5.521], [1.708, 2.206, 14.239], [2.442, 0.512, 10.531], [5.169, 8.339, 11.731], [9.029, 10.081, 8.859], [1.372, 5.433, 5.568], [4.016, 4.548, 5.449], [2.956, 5.472, 7.661], [5.168, 4.098, 7.735], [2.117, 0.875, 8.065], [9.191, 3.98, 16.301], [3.246, 7.139, 5.628], [9.157, 5.873, 8.694], [5.375, 0.489, 14.293], [4.172, 7.226, 25.251], [4.148, 4.362, 12.324], [0.675, 10.041, 25.206], [4.21, 2.356, 20.07], [5.54, 9.396, 19.467], [0.674, 3.421, 23.716], [4.175, 8.672, 23.729], [4.574, 2.97, 14.704], [5.926, 4.836, 23.235], [2.356, 4.78, 21.196], [8.071, 6.52, 17.636], [7.662, 9.026, 21.278], [4.173, 3.42, 23.719], [9.395, 3.826, 19.517], [0.804, 0.974, 20.894], [5.926, 10.086, 23.245], [0.673, 4.786, 25.192], [7.672, 10.04, 25.206], [7.676, 4.787, 25.192], [2.424, 4.834, 23.236], [7.802, 3.843, 21.501], [1.592, 8.558, 14.688], [2.524, 10.179, 21.031], [7.671, 1.982, 25.247], [6.354, 8.765, 15.536], [7.671, 7.227, 25.25], [5.294, 5.076, 15.958], [5.923, 6.082, 24.822], [1.799, 7.735, 16.456], [4.172, 1.98, 25.25], [0.674, 8.674, 23.732], [9.495, -0.1, 17.737], [5.4, 2.956, 16.688], [2.425, 2.306, 23.434], [9.424, 7.56, 23.44], [7.674, 8.673, 23.73], [9.423, 10.086, 23.25], [7.539, 7.856, 19.389], [5.923, 7.559, 23.439], [2.423, 10.087, 23.247], [9.423, 6.081, 24.822], [9.422, 0.839, 24.831], [2.423, 6.082, 24.822], [0.63, 9.023, 21.632], [9.475, 5.026, 21.19], [0.674, 1.982, 25.246], [9.492, -0.078, 21.148], [5.923, 0.835, 24.828], [0.828, 6.16, 21.207], [0.564, 7.717, 19.989], [3.15, 2.802, 16.92], [4.107, 8.653, 21.569], [0.604, 3.674, 21.533], [2.348, 3.31, 19.716], [8.952, 1.281, 16.447], [9.423, 2.307, 23.436], [4.178, 10.038, 25.203], [5.509, 7.575, 17.779], [4.175, 4.786, 25.192], [4.231, 0.816, 21.525], [6.116, 6.84, 20.267], [6.038, 1.591, 19.808], [4.402, 7.635, 19.833], [9.424, 4.834, 23.234], [5.922, 2.307, 23.435], [7.672, 3.422, 23.717], [2.424, 7.56, 23.439], [2.363, 8.632, 19.692], [2.114, 7.829, 12.778], [2.424, 0.837, 24.829], [7.619, 9.485, 17.922], [0.674, 7.227, 25.25], [0.335, 10.126, 14.558], [9.198, 1.245, 19.407], [3.134, 6.601, 14.074], [3.212, 9.284, 17.03], [5.597, 9.579, 17.282], [2.708, 0.79, 17.27], [9.68, 9.18, 19.483], [6.546, 6.702, 16.174], [3.592, 4.813, 14.635], [4.028, 3.651, 21.592], [5.211, 6.707, 11.935], [10.403, 1.19, 11.282], [7.298, 2.921, 17.896], [7.736, 2.589, 19.922], [9.066, 6.715, 20.173], [9.892, 5.518, 17.302], [7.813, 1.081, 21.506], [2.869, 4.532, 18.006], [4.891, 0.934, 17.092], [6.978, 2.666, 15.488], [3.188, 5.909, 19.669], [9.41, 7.099, 14.151], [0.246, 9.381, 16.595], [3.113, 0.792, 19.31], [8.35, 0.849, 13.102], [4.757, 3.753, 18.578], [0.845, 4.301, 18.059], [7.693, 6.33, 14.603], [9.013, 9.14, 14.388], [0.495, 2.497, 19.439], [7.073, 10.007, 13.882], [0.058, 6.562, 15.711], [0.148, 7.099, 12.725], [6.081, -0.031, 21.19], [0.818, 1.111, 18.02], [1.641, 1.012, 15.432]]}, "run_times": ["melt and quench of 2 cells with the learned potential PET-MAD, 64 runs (180 atoms): 2,368 to 6,278 s each on 4 vCPUs (AMD EPYC, Intel Xeon).", "r²SCAN relaxation, 126 runs (180 atoms): 95 to 953 s each on 16 vCPUs (AMD EPYC, Intel Xeon).", "HSE06 single point, 4 runs (180 atoms): 495 to 912 s each on 16 vCPUs (AMD EPYC, Intel Xeon)."]}